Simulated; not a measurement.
{"material": "amorphous Zr₀.₈Si₀.₂O₂ on monolayer WS₂", "family": "amorphous insulators on monolayer channels", "design": {"channel": "WS2", "host": "Zr", "guest": "Si", "share": 0.2, "nitrogen": 0}, "what": "one periodic stack of amorphous Zr₀.₈Si₀.₂O₂ and monolayer WS₂, with two interfaces", "formula": "W12Zr32H8O84S24Si8", "method": "A stack is periodic, with one perfect trigonal prismatic sheet of 12 formula units between the two faces of a film of the insulator. The film was melted and quenched alone by the learned potential PET-MAD, with every mass set to 25 u, and four hydrogens on each face, which extra anions balance (two H₂O in an oxide). Restraints kept it within 21 Å, the anions apart, and each hydrogen on an anion near its face. That potential, with D3's dispersion, laid the sheet on the film and set the stack's height. Then r²SCAN+rVV10 relaxed its atoms for up to about eight steps at Γ, and r²SCAN at one other k-point lined up the sheet and the film's middle by the potentials at their atoms. The insulator's edges are medians over 6 cells of the glass alone, which PET-MAD quenched and r²SCAN relaxed. They are from PBE0 with 1/ε∞ of exact exchange, in one snapshot of PET-MAD's zero-point and 300 K vibrations. The sheet is cut from the 2H crystal, as r²SCAN+rVV10 relaxes that. Its edges are the free sheet's in HSE06, each moved as spin–orbit coupling moves r²SCAN's. The code is our DFT code, but for the crystal, the spin–orbit shifts and the glass's ε∞, which are VASP's.", "check_against_measurements": {"summary": "This method failed its check, against 20 barriers for holes by photoemission on MoS₂ and WS₂ of one or more layers. A change of insulator was 1.31 eV off (root mean square), where 0.5 was allowed and predicting no change gives 1.28. The values were 1.0 eV off, and the worst, one each of TiO₂ and ZnO, 2.5 eV. Three changes of channel on silica were 0.95 eV off, against 0.57. Six conduction edges by internal photoemission were from 0.4 eV too low to 1.4 eV too high. These figures are from before hydrogen was tethered to the anions in the melt. The channel's gap, which the barrier for electrons subtracts, is unchecked, as are the density, the permittivity and the bonds.", "properties": {}}, "caveats": ["The barriers rest on the dipoles of the film's faces, which the potential and the assumed amount of hydrogen set, and the standard errors leave that out. The potential feels no long-range field, and nothing keeps a film unpolarised. So a stack's barriers are for the film's middle, between faces whose own can differ by 2 eV. An insulator that is grown on a sheet may meet it quite differently, and its screening of the sheet's gap isn't included.", "A stack has a gap if r²SCAN gives it over 0.3 eV at its one k-point. The others are averaged in, and the mean is unsound if they are the majority.", "By our own rule, a cell is partly crystallised if its cations' strongest Bragg peak is over half a perfect crystal's. Glassy ones have 0.15 to 0.4 of it, and some lie between.", "The hybrid's gaps of these glasses can miss those of real films by about 2 eV either way. Silica's is 9.9 eV against a measured 8.9 (Afanas'ev and Stesmans, 2000).", "The quick quench leaves defects in some films, such as molecules of water, or silicon with under four anions."], "against_photoemission": "This very pair wasn't compared. In the check's ZrO₂ on monolayer WS₂, the barrier for holes is 0.57 eV below one group's measured value. This design may miss by another amount.", "this_stack": {"electron_barrier_ev": 0.739, "hole_barrier_ev": 3.272, "r2scan_gap_at_one_k_point_ev": 2.339}, "mean_of_all_stacks": {"electron_barrier_ev": 1.439, "hole_barrier_ev": 2.573, "percent_with_a_gap": 100.0}, "partly_crystallised": false, "strongest_bragg_peak_of_the_cations": 0.327, "closest_pair_across_without_hydrogen": {"atoms": "S–O", "angstrom": 2.93}, "hydrogens_on_no_anion": 0, "quench_ps": 14.4, "structure_from_learned_potential": {"lattice_angstrom": [[10.97, 0.0, 0.0], [-5.485, 9.5, 0.0], [0.0, 0.0, 24.315]], "sites_fractional": [["W", 0.1576, 0.6687, 0.0697], ["S", 0.8251, 0.3368, 0.0054], ["S", 0.8255, 0.3356, 0.1341], ["W", 0.3246, 0.0022, 0.07], ["S", 0.9904, 0.6697, 0.0065], ["S", 0.9922, 0.6696, 0.1343], ["W", 0.1581, 0.1689, 0.07], ["S", 0.8255, 0.8354, 0.0054], ["S", 0.8243, 0.8374, 0.1337], ["W", 0.3248, 0.5019, 0.0698], ["S", 0.9934, 0.1708, 0.0048], ["S", 0.9904, 0.1683, 0.1333], ["W", 0.4894, 0.8338, 0.0687], ["S", 0.1583, 0.5024, 0.0053], ["S", 0.1578, 0.5021, 0.1338], ["W", 0.4909, 0.3353, 0.0713], ["S", 0.158, 0.0022, 0.0058], ["S", 0.1583, 0.0026, 0.1344], ["W", 0.6582, 0.6696, 0.0698], ["S", 0.326, 0.3351, 0.0064], ["S", 0.3231, 0.3359, 0.1349], ["W", 0.8261, 0.0027, 0.0685], ["S", 0.4913, 0.6675, 0.0049], ["S", 0.4912, 0.6698, 0.1338], ["W", 0.6587, 0.17, 0.0695], ["S", 0.3227, 0.8352, 0.0053], ["S", 0.3245, 0.8352, 0.1336], ["W", 0.8249, 0.5024, 0.0703], ["S", 0.4914, 0.171, 0.0068], ["S", 0.4921, 0.1675, 0.1348], ["W", 0.9911, 0.8361, 0.0704], ["S", 0.6574, 0.5011, 0.0066], ["S", 0.6584, 0.5033, 0.1344], ["W", 0.9914, 0.3354, 0.0695], ["S", 0.6572, 0.0027, 0.0046], ["S", 0.6577, 0.9998, 0.1313], ["Zr", 0.3966, 0.6543, 0.5616], ["O", 0.4531, 0.0319, 0.9015], ["Si", 0.0291, 0.1262, 0.2957], ["O", 0.9694, 0.0952, 0.4276], ["O", 0.762, 0.6097, 0.7705], ["O", 0.2134, 0.2035, 0.5934], ["O", 0.0265, 0.9931, 0.7021], ["O", 0.9446, 0.2116, 0.774], ["O", 0.676, 0.088, 0.8284], ["O", 0.9826, 0.3414, 0.8707], ["Zr", 0.9313, 0.274, 0.4524], ["Zr", 0.9416, 0.759, 0.7242], ["Zr", 0.6908, 0.626, 0.3972], ["O", 0.3452, 0.1565, 0.3934], ["Zr", 0.5936, 0.3523, 0.7824], ["O", 0.4553, 0.1568, 0.8063], ["Zr", 0.8715, 0.5174, 0.5033], ["Zr", 0.4068, 0.3347, 0.3261], ["Zr", 0.101, 0.6326, 0.6215], ["Zr", 0.8846, 0.6342, 0.8448], ["O", 0.3452, 0.3931, 0.3969], ["Zr", 0.7333, 0.6674, 0.6152], ["Zr", 0.3254, 0.5509, 0.4314], ["O", 0.1099, 0.3117, 0.677], ["O", 0.1689, 0.1982, 0.3357], ["O", 0.109, 0.0399, 0.5004], ["O", 0.3382, 0.7076, 0.4846], ["O", 0.5829, 0.4208, 0.6921], ["Zr", 0.121, 0.2914, 0.8416], ["O", 0.4732, 0.0327, 0.4298], ["Zr", 0.9284, 0.114, 0.7047], ["Zr", 0.578, 0.6123, 0.7455], ["Si", 0.3316, 0.0006, 0.3979], ["Si", 0.2442, 0.1379, 0.5391], ["O", 0.7095, 0.5551, 0.4729], ["O", 0.7021, 0.1312, 0.2424], ["O", 0.8795, 0.0838, 0.3285], ["O", 0.8729, 0.6206, 0.6584], ["O", 0.6675, 0.1892, 0.337], ["O", 0.7773, 0.7996, 0.3433], ["Zr", 0.2048, 0.7802, 0.4988], ["O", 0.8767, 0.642, 0.3703], ["O", 0.7434, 0.4081, 0.8426], ["Zr", 0.0191, 0.5653, 0.3631], ["Zr", 0.5136, 0.0098, 0.2899], ["O", 0.7777, 0.6761, 0.8986], ["Zr", 0.0113, 0.3034, 0.5894], ["O", 0.3225, 0.041, 0.5409], ["Zr", 0.4323, 0.6879, 0.314], ["Zr", 0.8988, 0.9644, 0.5057], ["O", 0.4855, 0.2664, 0.5899], ["O", 0.3353, 0.2691, 0.4971], ["O", 0.5584, 0.7509, 0.7897], ["O", 0.0204, 0.6118, 0.8883], ["O", 0.8462, 0.8275, 0.5679], ["O", 0.1972, 0.5919, 0.6957], ["O", 0.7397, 0.1144, 0.4318], ["O", 0.0275, 0.6818, 0.5494], ["O", 0.1973, 0.8906, 0.4328], ["Si", 0.084, 0.0033, 0.8411], ["Si", 0.3694, 0.0168, 0.8446], ["O", 0.0991, 0.7472, 0.3101], ["O", 0.8106, 0.6671, 0.2405], ["Zr", 0.7491, 0.9556, 0.3873], ["O", 0.2047, 0.4347, 0.7771], ["Zr", 0.2345, 0.7769, 0.7399], ["O", 0.5789, 0.2597, 0.499], ["Zr", 0.5669, 0.9289, 0.7757], ["O", 0.6283, 0.1788, 0.659], ["O", 0.3804, 0.4988, 0.694], ["Si", 0.217, 0.4572, 0.7125], ["Zr", 0.8732, 0.2727, 0.2976], ["Zr", 0.9268, 0.7795, 0.2994], ["O", 0.2017, 0.4926, 0.5876], ["O", 0.4533, 0.558, 0.498], ["O", 0.5126, 0.5267, 0.5949], ["O", 0.0584, 0.6125, 0.4522], ["O", 0.3368, 0.9511, 0.3356], ["O", 0.4951, 0.4538, 0.7981], ["O", 0.9196, 0.4684, 0.2936], ["O", 0.2004, 0.9408, 0.7516], ["O", 0.1519, 0.3625, 0.4598], ["O", 0.0294, 0.6681, 0.7713], ["O", 0.5188, 0.6616, 0.3885], ["Zr", 0.8292, 0.2812, 0.817], ["Zr", 0.7449, 0.3791, 0.6625], ["O", 0.3662, 0.8827, 0.81], ["O", 0.2912, 0.3973, 0.8852], ["O", 0.4465, 0.2004, 0.2736], ["O", 0.1306, 0.7865, 0.6723], ["O", 0.9299, 0.3772, 0.527], ["O", 0.5906, 0.4112, 0.372], ["O", 0.8183, 0.3883, 0.4338], ["Si", 0.1833, 0.0692, 0.7333], ["O", 0.4466, 0.8885, 0.704], ["O", 0.7594, 0.8325, 0.4504], ["O", 0.733, 0.495, 0.5718], ["O", 0.1528, 0.1294, 0.7903], ["O", 0.9293, 0.1504, 0.5284], ["O", 0.5737, 0.9016, 0.3417], ["Zr", 0.6098, 0.9902, 0.6408], ["O", 0.4339, 0.5084, 0.2899], ["O", 0.2566, 0.6183, 0.361], ["O", 0.2151, 0.9866, 0.8637], ["Zr", 0.3887, 0.3394, 0.6462], ["O", 0.963, 0.8556, 0.8147], ["O", 0.2826, 0.7595, 0.5789], ["O", 0.563, 0.8017, 0.6027], ["O", 0.7702, 0.3483, 0.7428], ["Si", 0.4969, 0.147, 0.5497], ["O", 0.015, 0.9806, 0.2733], ["O", 0.3123, 0.1911, 0.7018], ["O", 0.9396, 0.4203, 0.6315], ["O", 0.4297, 0.8183, 0.2562], ["O", 0.9874, 0.3575, 0.3718], ["O", 0.8515, 0.1273, 0.6318], ["O", 0.7406, 0.7474, 0.6903], ["O", 0.0395, 0.0919, 0.8797], ["O", 0.0248, 0.2453, 0.2574], ["O", 0.7181, 0.9949, 0.7168], ["Zr", 0.6215, 0.2337, 0.4112], ["Zr", 0.1874, 0.206, 0.4257], ["Zr", 0.5385, 0.4333, 0.5226], ["O", 0.5593, 0.0502, 0.5668], ["H", 0.466, 0.2286, 0.2353], ["H", 0.7184, 0.094, 0.2088], ["H", 0.1971, 0.827, 0.3158], ["H", 0.7616, 0.5805, 0.2205], ["H", 0.3825, 0.4498, 0.8681], ["H", 0.7507, 0.7467, 0.8971], ["H", 0.5497, 0.0562, 0.8956], ["H", 0.0447, 0.5391, 0.8932]]}, "structure_after_r2scan": {"lattice_angstrom": [[10.97, 0.0, 0.0], [-5.485, 9.5, 0.0], [0.0, 0.0, 24.315]], "sites_fractional": [["W", 0.0964, 0.6462, 0.0694], ["S", 0.7627, 0.3133, 0.0047], ["S", 0.7629, 0.3143, 0.1339], ["W", 0.2622, 0.979, 0.0701], ["S", 0.9295, 0.647, 0.0054], ["S", 0.9308, 0.646, 0.1337], ["W", 0.0957, 0.1457, 0.0707], ["S", 0.7623, 0.8134, 0.006], ["S", 0.7626, 0.8135, 0.1349], ["W", 0.2623, 0.4787, 0.0704], ["S", 0.9299, 0.1462, 0.0054], ["S", 0.9284, 0.1462, 0.1344], ["W", 0.4279, 0.8117, 0.0696], ["S", 0.0968, 0.4791, 0.0052], ["S", 0.0954, 0.4795, 0.1345], ["W", 0.4288, 0.3135, 0.0709], ["S", 0.0957, 0.9796, 0.0056], ["S", 0.0959, 0.9786, 0.1349], ["W", 0.5956, 0.6463, 0.0704], ["S", 0.2618, 0.3115, 0.0062], ["S", 0.2619, 0.3125, 0.1356], ["W", 0.7627, 0.9797, 0.0699], ["S", 0.4286, 0.6449, 0.0054], ["S", 0.4287, 0.6462, 0.1347], ["W", 0.596, 0.1469, 0.0695], ["S", 0.2624, 0.8133, 0.0048], ["S", 0.262, 0.8119, 0.1344], ["W", 0.7626, 0.4802, 0.0695], ["S", 0.4281, 0.1481, 0.0063], ["S", 0.4296, 0.1457, 0.1347], ["W", 0.9292, 0.8129, 0.0702], ["S", 0.5944, 0.4792, 0.0056], ["S", 0.5968, 0.4803, 0.135], ["W", 0.9293, 0.3131, 0.0696], ["S", 0.5962, 0.9792, 0.0054], ["S", 0.5939, 0.9783, 0.1333], ["Zr", 0.4101, 0.6542, 0.5623], ["O", 0.4694, 0.0406, 0.9016], ["Si", 0.046, 0.1295, 0.2963], ["O", 0.9875, 0.0967, 0.4278], ["O", 0.7802, 0.6203, 0.7697], ["O", 0.232, 0.1993, 0.5956], ["O", 0.0488, 0.0048, 0.702], ["O", 0.9629, 0.2237, 0.774], ["O", 0.6947, 0.0974, 0.8286], ["O", 0.003, 0.3562, 0.8695], ["Zr", 0.9473, 0.2773, 0.4519], ["Zr", 0.9596, 0.7718, 0.7241], ["Zr", 0.7064, 0.6314, 0.3965], ["O", 0.3671, 0.1624, 0.3945], ["Zr", 0.6114, 0.3619, 0.7821], ["O", 0.4745, 0.1662, 0.806], ["Zr", 0.8856, 0.5206, 0.5024], ["Zr", 0.4231, 0.3387, 0.3253], ["Zr", 0.1029, 0.644, 0.6234], ["Zr", 0.9018, 0.6466, 0.8443], ["O", 0.364, 0.396, 0.3974], ["Zr", 0.751, 0.6736, 0.6143], ["Zr", 0.3437, 0.5552, 0.4311], ["O", 0.1257, 0.3208, 0.6775], ["O", 0.1861, 0.2005, 0.3366], ["O", 0.1251, 0.0402, 0.5014], ["O", 0.3524, 0.7088, 0.4851], ["O", 0.6017, 0.4336, 0.6901], ["Zr", 0.1409, 0.3052, 0.8409], ["O", 0.4935, 0.0385, 0.4303], ["Zr", 0.9466, 0.1231, 0.7057], ["Zr", 0.5949, 0.6206, 0.7437], ["Si", 0.3512, 0.0051, 0.3985], ["Si", 0.2604, 0.1379, 0.5398], ["O", 0.7234, 0.5566, 0.472], ["O", 0.7224, 0.1319, 0.2421], ["O", 0.8969, 0.0886, 0.3289], ["O", 0.8941, 0.63, 0.6572], ["O", 0.6853, 0.1918, 0.3371], ["O", 0.7936, 0.804, 0.3431], ["Zr", 0.2192, 0.7816, 0.4991], ["O", 0.8923, 0.6467, 0.3708], ["O", 0.7611, 0.4194, 0.8416], ["Zr", 0.0359, 0.5684, 0.3636], ["Zr", 0.5295, 0.0149, 0.2878], ["O", 0.7947, 0.6889, 0.8965], ["Zr", 0.027, 0.311, 0.5891], ["O", 0.343, 0.0454, 0.5411], ["Zr", 0.4442, 0.6919, 0.3125], ["Zr", 0.9149, 0.9701, 0.5046], ["O", 0.506, 0.2743, 0.5898], ["O", 0.3503, 0.272, 0.4987], ["O", 0.574, 0.7575, 0.7879], ["O", 0.0377, 0.6252, 0.8878], ["O", 0.8605, 0.8329, 0.5667], ["O", 0.2107, 0.6019, 0.6931], ["O", 0.7581, 0.1161, 0.4323], ["O", 0.0391, 0.6895, 0.548], ["O", 0.2162, 0.8947, 0.4331], ["Si", 0.1021, 0.016, 0.8406], ["Si", 0.3867, 0.0267, 0.8447], ["O", 0.1147, 0.7523, 0.3114], ["O", 0.8076, 0.653, 0.2458], ["Zr", 0.763, 0.9587, 0.3863], ["O", 0.2223, 0.4506, 0.7762], ["Zr", 0.2534, 0.7886, 0.7402], ["O", 0.5975, 0.2657, 0.4988], ["Zr", 0.5849, 0.9375, 0.7768], ["O", 0.6419, 0.183, 0.6598], ["O", 0.3958, 0.5092, 0.6924], ["Si", 0.2329, 0.469, 0.7113], ["Zr", 0.8903, 0.2768, 0.297], ["Zr", 0.9406, 0.7808, 0.2995], ["O", 0.2258, 0.4795, 0.585], ["O", 0.4714, 0.5627, 0.4972], ["O", 0.5309, 0.5335, 0.5942], ["O", 0.0734, 0.615, 0.4523], ["O", 0.3568, 0.9561, 0.3363], ["O", 0.5125, 0.4636, 0.7963], ["O", 0.9344, 0.4725, 0.2942], ["O", 0.2275, 0.9567, 0.7519], ["O", 0.1682, 0.3661, 0.4583], ["O", 0.0474, 0.6804, 0.771], ["O", 0.5334, 0.6664, 0.3872], ["Zr", 0.8465, 0.2921, 0.8176], ["Zr", 0.757, 0.3837, 0.6618], ["O", 0.3827, 0.8916, 0.8103], ["O", 0.3147, 0.409, 0.882], ["O", 0.4649, 0.2033, 0.2741], ["O", 0.1464, 0.802, 0.6734], ["O", 0.9461, 0.3825, 0.5264], ["O", 0.607, 0.4148, 0.3711], ["O", 0.8339, 0.3915, 0.4329], ["Si", 0.2057, 0.0821, 0.7332], ["O", 0.4644, 0.8965, 0.705], ["O", 0.7751, 0.8356, 0.4494], ["O", 0.7507, 0.5011, 0.5714], ["O", 0.1727, 0.1417, 0.7897], ["O", 0.9502, 0.1575, 0.5284], ["O", 0.5897, 0.9038, 0.3393], ["Zr", 0.629, 0.9972, 0.6417], ["O", 0.4468, 0.5111, 0.2907], ["O", 0.2704, 0.6211, 0.3612], ["O", 0.2327, 0.9988, 0.8634], ["Zr", 0.402, 0.3478, 0.6446], ["O", 0.9829, 0.8691, 0.8126], ["O", 0.2865, 0.7506, 0.5798], ["O", 0.5738, 0.8055, 0.604], ["O", 0.7854, 0.3563, 0.7418], ["Si", 0.5171, 0.1538, 0.55], ["O", 0.0298, 0.983, 0.2741], ["O", 0.3361, 0.2074, 0.7032], ["O", 0.9543, 0.4286, 0.6312], ["O", 0.4397, 0.8226, 0.2556], ["O", 0.0036, 0.3613, 0.3716], ["O", 0.8688, 0.1336, 0.6323], ["O", 0.7614, 0.7578, 0.6889], ["O", 0.0563, 0.1052, 0.8782], ["O", 0.044, 0.2505, 0.2584], ["O", 0.7363, 0.0025, 0.7178], ["Zr", 0.6357, 0.2408, 0.4098], ["Zr", 0.2053, 0.2101, 0.4263], ["Zr", 0.5549, 0.4376, 0.5221], ["O", 0.5812, 0.0583, 0.5668], ["H", 0.4704, 0.2231, 0.235], ["H", 0.7428, 0.0978, 0.2087], ["H", 0.2132, 0.8313, 0.3163], ["H", 0.7956, 0.5637, 0.2341], ["H", 0.4071, 0.4622, 0.8656], ["H", 0.766, 0.7566, 0.9043], ["H", 0.5654, 0.0624, 0.8964], ["H", 0.066, 0.5551, 0.8913]]}, "definitions": "The barrier for holes is the channel's valence edge less the insulator's, and that for electrons is the insulator's conduction edge less the channel's. By our own rule, the glass's valence edge passes over one filled level for every 20 anions, which in oxides usually puts it 0.2 to 0.7 eV under the highest, and with nitrogen can put it further. Its conduction edge passes over up to as many empty levels that are spread over fewer than ten atoms.", "run_times": ["r²SCAN and HSE06 on the channel in our DFT code, 2 runs (3 to 12 atoms): 22 to 28 s each on 16 vCPUs (AMD EPYC, Intel Xeon).", "melt, quench and vibrations of the glass with PET-MAD, 6 runs (105 atoms): 1,976 to 2,163 s each on 4 vCPUs (AMD EPYC).", "r²SCAN relaxation of the glass in our DFT code, 6 runs (105 atoms): 172 to 545 s each on 16 vCPUs (AMD EPYC, Intel Xeon).", "levels of the glass in our DFT code, once with HSE06 and twice with dielectric-dependent PBE0, 6 runs (105 atoms): 219 to 463 s each on 16 vCPUs (AMD EPYC, Intel Xeon).", "melt and quench of the film with PET-MAD, 16 runs (132 atoms): 818 to 2,270 s each on 4 vCPUs (AMD EPYC, Intel Xeon).", "relaxation of the sheet on the film with PET-MAD and D3, 16 runs (168 atoms): 542 to 811 s each on 4 vCPUs (AMD EPYC).", "r²SCAN+rVV10 relaxation of the stack in our DFT code, 16 runs (168 atoms): 67 to 172 s each on 16 vCPUs (AMD EPYC, Intel Xeon)."]}